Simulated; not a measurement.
{"formula": "Yb3Ni13B2", "space_group": "P6/mmm", "property": "Bader charges", "method": {"name": "r²SCAN, with Bader's analysis of the density", "program": "our DFT code", "known_error": "In our tests on over 100 crystals, our DFT code's and VASP's mean charges of an element differed by 0.01 e in the median, and by about 0.3 e at most, in perchlorates, where our DFT code's match a calculation with all the electrons."}, "notes": ["A Bader charge is not an oxidation state: in a salt it's usually smaller, and in an alloy it also counts how the atoms share the space.", "Our own script averages the atoms' charges, and gives any maximum of the density on a bond between two like atoms of a non-metal or metalloid to those atoms.", "Electrons between the atoms, as in an electride, count as an atom's unless the density has a maximum there.", "The values leave out spin–orbit coupling.", "The remaining notes are on the crystal's structure and ground state.", "r²SCAN binds trivalent Yb too weakly, by about 0.6 eV for each Yb atom beyond its usual error, and divalent YbCl₂ by 0.4, in our tests against measurement. It also puts Yb's filled 4f levels too high, which narrows the gap of a compound of divalent Yb or closes it.", "r²SCAN can give a metal moments that are too large, or that the real one lacks, and can choose the wrong order."], "caution": "The crystal's structure or ground state is in some doubt; see the notes after the results.", "values": {"mean_charges_e": {"Yb": 1.47, "Ni": -0.29, "B": -0.3}, "mean_basin_volumes_Å3": {"Yb": 14.3, "Ni": 12.7, "B": 7.6}}, "structure": {"cell": {"a": 4.905, "c": 10.721}, "sites": [["Yb", "1a", 0, 0, 0], ["Yb", "2e", 0, 0, 0.3262], ["Ni", "3g", 0.5, 0, 0.5], ["Ni", "4h", "1/3", "2/3", 0.3197], ["Ni", "6i", 0.5, 0, 0.1334], ["B", "2c", "1/3", "2/3", 0]], "relaxed_in": "r²SCAN", "starting_structure": "a calculated one from the Materials Project"}, "ground_state": {"method": "r²SCAN", "program": "our DFT code", "energy_above_hull_meV_per_atom": 6, "magnetic_order": "ferromagnetic", "kind_of_order_is_decided_in_this_method": false}, "notes_on_the_results": {"notes": ["The remaining notes are on the crystal's structure and ground state.", "The magnetic order is undecided, since the lowest states are too close to rank with confidence.", "A further run with spin–orbit coupling ended with markedly other moments than the ground state's, which may or may not be the coupling's doing."]}, "run_times": {"this_property": ["Our DFT code, r²SCAN single point with Bader charges (18 atoms, 500 k-points, spin-polarised): 10 min on 16 vCPUs (AMD EPYC)."]}}